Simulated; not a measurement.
{"material": "amorphous SiO₂/largely crystalline HfO₂ with an oxide layer of 50% V and 50% Zr", "family": "dipole layers between amorphous silica and largely crystalline hafnia", "design": {"dopant": "V", "codopant": "Zr", "share": 50}, "added_cations_1e14_per_cm2": {"V": 3.63, "Zr": 3.63}, "method": "Learned potentials made this structure. NEP89 quenched the two films, and PET-MAD relaxed them, and then, with every mass set to 25 u, melted the middle of the stack at 5000 K, held it at 3200 K for 4.5 ps, cooled it to 1400 K in 9 ps and then to 100 K, and relaxed it. r²SCAN at 500 eV (PAW, Γ point, dipole correction) then relaxed it for up to 12 steps, towards 0.12 eV/Å. Atoms tagged 0 stayed where the potentials put them, and those tagged 2 moved as one body. The undoped stacks' and crystalline oxides' values were calculated beforehand in the DFT code, with the same PAW files. A threshold shift is the vacuum step of a blank, which is the same stack with a layer of HfO₂, less this stack's.", "check_against_measurements": "This method missed its check: for six elements, differences between mean shifts were 0.32 V off, where 0.25 was allowed and predicting no change gives 0.44. That supports a large change's direction, and not its size. The other quantities are unchecked. No measured shift was compared for V. No measured shift was compared for Zr.", "limits": "There is no silicon channel, gate metal or fixed charge, and the layer was put at the interface by hand. The potentials have no explicit long-range electrostatics. PET-MAD's energies favour large dipoles more than r²SCAN's do, so it probably exaggerates differences between layers. The slab's free faces can set its gap. The melt's height is fixed by an assumed volume for each oxide, which the added thickness mostly repeats.", "note": "This is one small glass. Its step scatters from glass to glass by 0.6 to 1.2 V, depending on the layer, so only the mean of many is a prediction. A state's shares are as the DFT code divides it among the atoms, and another division would give other shares.", "zero_of_the_shifts": "The blank only adds HfO₂ to HfO₂, which should shift nothing, yet its vacuum step lies 0.26 ± 0.05 V from that of the stack with no layer, for an unknown cause. So the zero of these shifts is unsure by about that much, and those from the blank were mostly more negative than the measured ones. This layer's mean shift is negative from the blank and positive from the stack with no layer, so the calculation doesn't show which way it moves a threshold.", "threshold_shift_of_all_cells_V": {"mean": -0.211, "standard_error": 0.069, "cells": 127, "mean_from_the_stack_with_no_layer": 0.052}, "r2SCAN": {"vacuum_step_hafnia_less_silica_eV": -1.448, "slab_gap_eV": 2.085, "highest_filled_state_shares": {"O": 0.95, "Si": 0.0, "Hf": 0.05, "Zr": 0.0, "V": 0.0}, "lowest_empty_state_shares": {"O": 0.27, "Si": 0.0, "Hf": 0.01, "Zr": 0.02, "V": 0.7}, "threshold_shift_V": -0.169, "largest_force_left_eV_per_angstrom": 0.155, "dopants": {"V": {"effective_coordination_number": 3.74, "oxygen_bond_angstrom": 1.718, "share_of_its_oxygens_on_Si": 0.31, "share_of_its_oxygens_on_Hf": 0.44}, "Zr": {"effective_coordination_number": 5.26, "oxygen_bond_angstrom": 2.08, "share_of_its_oxygens_on_Si": 0.16, "share_of_its_oxygens_on_Hf": 0.68}}, "Si_O_Si_bridges": 43, "oxygens_on_one_Si": 10, "O_O_bonds": 0}, "structure_from_the_learned_potentials": {"cell_angstrom": [10.5, 10.5, 30.0], "elements": "O O O O Si O Si O O O O O Si O O Si Si Si O Si Si O O O Si O Si O O Si O O O Si O O O O O Si Si O O Si O O O O O Si Si O O O O O O Si Si O Si O O O Si Si O O Si O O Si O O Hf Hf O O O O O O O O O Hf Hf O Hf O Hf Hf Hf Hf O O Hf O Hf O O O O O O O O Hf Hf O Hf Hf Hf O O O Hf O O O O O O Hf O Hf O O O O O O Hf Hf O O O Hf O O O O Hf Hf Zr O V Zr O O O O V O O O O O O Zr O O O V O O Zr V O O", "tags": "10110000110111101011100100001110110111110001000101110100000011100101001011211212112221121211122221221211121222221122222121121111121221211112221211111111111111111111111111", "positions_angstrom": [[2.924, 8.306, 10.38], [8.443, 6.073, 8.041], [6.029, 4.362, 12.228], [5.158, 9.779, 12.034], [9.724, 2.888, 8.522], [2.887, 0.908, 8.227], [4.263, 3.494, 7.194], [10.034, 6.24, 6.031], [0.597, 9.218, 10.432], [2.053, 9.564, 12.613], [4.219, 4.968, 6.528], [10.166, 6.405, 10.38], [3.439, 1.837, 9.491], [4.871, 6.82, 10.829], [0.928, 4.344, 11.78], [7.697, 0.242, 6.052], [0.154, 1.547, 13.694], [8.454, 5.959, 6.408], [7.128, 1.194, 11.453], [2.019, 3.103, 11.823], [4.75, 3.866, 13.078], [3.634, 6.554, 8.389], [2.22, 6.694, 6.225], [9.595, 1.218, 12.5], [1.938, 1.7, 7.14], [7.77, 4.581, 5.817], [6.352, 8.117, 6.311], [4.83, 7.526, 6.167], [7.801, 5.413, 10.535], [5.864, 0.272, 10.963], [8.459, 3.384, 11.93], [3.028, 2.708, 6.438], [8.9, 8.795, 9.19], [9.037, 5.613, 9.5], [8.655, 2.882, 7.335], [9.197, 1.959, 9.826], [6.82, 3.162, 15.643], [5.051, 2.413, 13.798], [2.187, 2.193, 10.484], [8.597, 1.897, 11.366], [7.491, 9.409, 8.695], [9.236, 10.458, 5.608], [0.541, 7.594, 8.126], [1.699, 8.552, 11.411], [6.641, 9.567, 5.579], [3.904, 3.24, 8.787], [10.012, 4.357, 9.157], [6.537, 9.784, 9.9], [6.643, 8.289, 7.894], [3.515, 6.833, 9.956], [7.59, 4.735, 12.021], [4.118, 7.517, 13.533], [7.672, 0.173, 7.686], [1.26, 7.138, 12.116], [0.144, 10.117, 7.893], [0.609, 8.67, 5.724], [5.844, 3.1, 7.023], [0.024, 8.908, 8.974], [0.727, 7.261, 6.525], [7.322, 1.73, 5.5], [1.004, 5.842, 11.139], [9.732, 5.235, 16.334], [2.37, 5.734, 10.291], [1.306, 0.767, 5.968], [0.179, 10.134, 6.263], [5.565, 2.162, 15.296], [0.671, 2.4, 7.941], [8.183, 5.487, 13.335], [3.73, 6.478, 6.792], [7.495, 7.1, 5.766], [4.688, 1.172, 10.274], [7.357, 3.101, 6.406], [7.321, 2.002, 20.664], [10.092, 2.316, 20.636], [7.456, 7.194, 24.072], [8.804, 1.671, 19.294], [9.8, 0.02, 18.441], [8.604, 1.945, 24.5], [10.302, 2.404, 15.04], [8.93, 3.696, 22.687], [2.304, 2.299, 19.849], [1.757, 1.897, 16.882], [3.353, 5.441, 24.498], [0.956, 3.692, 22.494], [0.917, 8.944, 24.453], [0.081, 0.687, 16.686], [3.396, 6.362, 15.166], [8.605, 8.943, 24.5], [5.977, 3.538, 20.378], [6.204, 3.697, 22.488], [3.28, 2.067, 18.196], [1.08, 3.74, 20.326], [0.971, 7.036, 20.394], [7.456, 3.694, 24.074], [3.359, 8.948, 24.496], [6.163, 8.946, 24.441], [4.795, 8.947, 22.967], [1.674, 5.216, 15.502], [10.047, 8.945, 22.978], [3.358, 1.945, 24.496], [10.261, 8.665, 20.809], [3.675, 3.694, 22.679], [4.644, 5.644, 16.694], [6.672, 7.63, 12.596], [8.564, 0.184, 16.125], [3.68, 7.195, 22.687], [6.504, 7.427, 15.179], [4.795, 1.946, 22.967], [7.459, 0.193, 24.073], [0.914, 1.946, 24.455], [10.047, 1.946, 22.979], [2.209, 3.693, 24.077], [6.081, 0.324, 20.38], [1.336, 9.519, 16.962], [8.928, 7.198, 22.682], [6.158, 5.445, 24.444], [2.209, 7.194, 24.078], [6.206, 7.193, 22.486], [0.958, 7.197, 22.493], [5.257, 5.432, 20.826], [3.678, 0.197, 22.68], [6.87, 0.978, 18.135], [5.006, 7.097, 18.665], [2.213, 0.194, 24.079], [3.202, 10.201, 14.964], [6.042, 7.247, 20.373], [7.808, 7.293, 19.694], [2.488, 6.867, 17.231], [4.838, 1.918, 20.765], [0.911, 5.449, 24.445], [2.596, 7.894, 19.503], [8.601, 5.447, 24.497], [4.792, 5.444, 22.969], [3.404, 5.751, 18.68], [6.163, 1.947, 24.44], [5.212, 9.03, 20.806], [10.325, 5.413, 20.806], [0.61, 3.732, 16.513], [10.488, 7.346, 18.47], [8.931, 0.194, 22.688], [0.957, 0.194, 22.498], [6.206, 0.194, 22.487], [9.098, 8.723, 19.254], [10.043, 5.448, 22.973], [8.248, 6.188, 15.173], [9.465, 7.67, 15.462], [5.172, 7.965, 12.238], [3.033, 8.926, 17.836], [7.198, 3.709, 18.803], [4.494, 3.873, 18.761], [1.618, 4.342, 18.199], [9.815, 2.47, 17.67], [1.925, 9.487, 14.371], [0.476, 0.126, 14.554], [4.581, 2.6, 16.534], [4.384, 8.178, 16.338], [4.318, 4.907, 14.204], [1.498, 2.148, 13.029], [3.916, 0.178, 18.408], [6.06, 4.154, 17.22], [3.504, 3.647, 12.089], [7.112, 5.918, 16.958], [7.912, 10.149, 20.065], [7.041, 10.496, 16.753], [1.784, 7.819, 14.907], [2.389, 5.433, 20.393], [0.505, 6.914, 16.486], [5.896, 7.379, 16.723], [6.873, 8.843, 17.399], [5.94, 0.57, 15.529]]}, "structure_after_r2SCAN": {"cell_angstrom": [10.5, 10.5, 30.0], "elements": "O O O O Si O Si O O O O O Si O O Si Si Si O Si Si O O O Si O Si O O Si O O O Si O O O O O Si Si O O Si O O O O O Si Si O O O O O O Si Si O Si O O O Si Si O O Si O O Si O O Hf Hf O O O O O O O O O Hf Hf O Hf O Hf Hf Hf Hf O O Hf O Hf O O O O O O O O Hf Hf O Hf Hf Hf O O O Hf O O O O O O Hf O Hf O O O O O O Hf Hf O O O Hf O O O O Hf Hf Zr O V Zr O O O O V O O O O O O Zr O O O V O O Zr V O O", "tags": "10110000110111101011100100001110110111110001000101110100000011100101001011211212112221121211122221221211121222221122222121121111121221211112221211111111111111111111111111", "positions_angstrom": [[2.938, 8.379, 10.305], [8.443, 6.073, 8.041], [6.052, 4.65, 12.276], [5.222, 9.871, 12.032], [9.724, 2.888, 8.522], [2.887, 0.908, 8.227], [4.263, 3.494, 7.194], [10.034, 6.24, 6.031], [0.588, 9.268, 10.416], [2.147, 9.756, 12.443], [4.219, 4.968, 6.528], [10.183, 6.443, 10.366], [3.44, 1.845, 9.48], [4.91, 6.923, 10.769], [0.954, 4.431, 11.761], [7.697, 0.242, 6.052], [0.251, 1.773, 13.652], [8.454, 5.959, 6.408], [7.174, 1.236, 11.448], [2.082, 3.221, 11.741], [4.717, 4.082, 12.983], [3.634, 6.554, 8.389], [2.22, 6.694, 6.225], [9.676, 1.384, 12.499], [1.938, 1.7, 7.14], [7.77, 4.581, 5.817], [6.352, 8.117, 6.311], [4.83, 7.526, 6.167], [7.803, 5.478, 10.48], [5.907, 0.349, 10.941], [8.393, 3.462, 11.918], [3.028, 2.708, 6.438], [8.898, 8.792, 9.191], [9.063, 5.634, 9.482], [8.655, 2.882, 7.335], [9.207, 1.991, 9.834], [6.842, 3.638, 15.358], [5.032, 2.639, 13.686], [2.186, 2.226, 10.458], [8.62, 1.984, 11.371], [7.491, 9.409, 8.695], [9.236, 10.458, 5.608], [0.541, 7.594, 8.126], [1.736, 8.647, 11.356], [6.641, 9.567, 5.579], [3.904, 3.24, 8.787], [10.012, 4.357, 9.157], [6.545, 9.811, 9.9], [6.643, 8.289, 7.894], [3.533, 6.9, 9.931], [7.625, 4.873, 11.988], [4.204, 7.706, 13.427], [7.672, 0.173, 7.686], [1.292, 7.254, 12.1], [0.144, 10.117, 7.893], [0.609, 8.67, 5.724], [5.844, 3.1, 7.023], [0.024, 8.908, 8.974], [0.727, 7.261, 6.525], [7.322, 1.73, 5.5], [1.022, 5.935, 11.143], [9.722, 5.575, 16.09], [2.394, 5.821, 10.313], [1.306, 0.767, 5.968], [0.179, 10.134, 6.263], [5.723, 2.461, 15.12], [0.671, 2.4, 7.941], [8.373, 5.685, 13.172], [3.73, 6.478, 6.792], [7.495, 7.1, 5.766], [4.71, 1.213, 10.256], [7.357, 3.101, 6.406], [7.112, 2.405, 20.164], [9.929, 2.661, 20.496], [7.23, 7.621, 23.807], [8.781, 1.882, 19.087], [9.822, 0.294, 18.252], [8.378, 2.372, 24.234], [10.389, 2.687, 14.949], [8.704, 4.123, 22.422], [2.142, 2.802, 19.493], [1.918, 2.421, 16.743], [3.127, 5.868, 24.232], [0.73, 4.119, 22.229], [0.691, 9.371, 24.187], [0.325, 1.029, 16.651], [3.402, 6.667, 15.021], [8.379, 9.37, 24.235], [5.829, 3.996, 20.104], [5.978, 4.124, 22.222], [3.412, 2.397, 18.091], [0.821, 4.153, 20.051], [0.733, 7.448, 20.164], [7.23, 4.122, 23.808], [3.133, 9.375, 24.231], [5.937, 9.373, 24.176], [4.569, 9.374, 22.701], [1.702, 5.546, 15.389], [9.821, 9.372, 22.712], [3.132, 2.372, 24.231], [9.976, 9.04, 20.541], [3.449, 4.122, 22.414], [4.868, 6.224, 16.323], [6.771, 7.697, 12.505], [8.943, 0.422, 15.774], [3.454, 7.622, 22.422], [6.736, 8.1, 14.956], [4.569, 2.374, 22.701], [7.233, 0.62, 23.808], [0.688, 2.373, 24.189], [9.821, 2.373, 22.714], [1.983, 4.12, 23.812], [5.823, 0.717, 20.095], [1.75, 10.139, 17.088], [8.702, 7.625, 22.416], [5.933, 5.872, 24.179], [1.983, 7.622, 23.812], [5.98, 7.62, 22.22], [0.732, 7.624, 22.228], [4.938, 5.87, 20.52], [3.453, 0.624, 22.415], [7.277, 1.531, 17.515], [4.859, 7.584, 18.45], [1.987, 0.621, 23.813], [3.438, 10.556, 14.679], [5.882, 7.644, 20.145], [7.658, 7.598, 19.513], [2.592, 7.26, 17.077], [4.643, 2.392, 20.465], [0.685, 5.876, 24.18], [2.503, 8.146, 19.41], [8.375, 5.874, 24.231], [4.566, 5.871, 22.703], [3.232, 6.135, 18.707], [5.937, 2.374, 24.175], [5.017, 9.408, 20.572], [10.084, 5.83, 20.537], [0.599, 4.091, 16.357], [10.378, 7.778, 18.224], [8.706, 0.622, 22.422], [0.731, 0.621, 22.232], [5.98, 0.621, 22.222], [8.849, 9.042, 18.913], [9.817, 5.875, 22.707], [8.356, 6.63, 14.898], [9.672, 8.011, 15.231], [5.276, 8.076, 12.137], [3.321, 9.213, 17.865], [7.002, 4.467, 18.592], [4.353, 4.307, 18.44], [1.345, 5.04, 18.052], [9.955, 2.805, 17.637], [2.13, 9.823, 14.196], [0.702, 0.412, 14.531], [4.798, 2.792, 16.442], [4.563, 8.745, 16.223], [4.129, 5.075, 14.086], [1.62, 2.308, 12.994], [4.298, 0.559, 18.469], [6.026, 4.626, 16.915], [3.573, 3.798, 11.885], [7.219, 6.403, 16.652], [7.662, 10.532, 19.673], [7.399, 10.843, 16.361], [1.907, 8.229, 14.861], [2.158, 5.777, 20.331], [0.566, 7.171, 16.376], [6.056, 7.869, 16.434], [7.165, 9.247, 17.234], [6.286, 0.917, 15.15]]}, "run_times": ["melt and quench of 2 cells with the learned potential PET-MAD, 64 runs (170 atoms): 2,926 to 6,431 s each on 4 vCPUs (AMD EPYC, Intel Xeon).", "r²SCAN relaxation, 128 runs (170 atoms): 110 to 1,240 s each on 16 vCPUs (AMD EPYC, Intel Xeon).", "HSE06 single point, 3 runs (170 atoms): 637 to 2,384 s each on 16 vCPUs (AMD EPYC, Intel Xeon)."]}